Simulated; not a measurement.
{"formula": "LaP", "space_group": "Fm-3m", "property": "point defect", "of": {"defect": "La vacancy"}, "method": {"name": "HSE06 supercell at one k-point, with the atoms held where r²SCAN+rVV10 left them after a search in PBEsol, and corrected for its size", "program": "VASP 6.6.1, with our DFT code for the band gap and the permittivities, and pydefect 0.10.1 for the correction", "known_error": "This sort of defect wasn't checked systematically, but donors' levels deeper than 0.1 eV were 0.3 eV from measured ones on average, and anion vacancies' 0.5 eV; those tests had no host whose gap r²SCAN closes."}, "notes": ["Only the nearest neighbours are listed, so longer bonds may be left out."], "caution": "Some of these results are doubtful; see the notes after them.", "structure": {"cell": {"a": 6.05}, "sites": [["La", "4a", 0, 0, 0], ["P", "4b", 0.5, 0.5, 0.5]], "relaxed_in": "r²SCAN+rVV10", "starting_structure": "a measured one from the Crystallography Open Database"}, "values": {"host_band_gap_eV": 0.13, "stable_charges": null, "transition_levels": [{"charges": "+2/+1", "above_valence_band_eV": null, "below_conduction_band_eV": null}, {"charges": "+1/0", "above_valence_band_eV": null, "below_conduction_band_eV": null}]}, "ground_state": {"method": "r²SCAN+rVV10", "program": "our DFT code", "energy_above_hull_meV_per_atom": 0, "magnetic_order": "none"}, "notes_on_the_results": {"notes": ["Charges from +3 to −3 were calculated, in a supercell of 54 atoms whose images lie 12.8 Å apart. There, at one mean-value k-point, away from Γ, VASP relaxed 39 defect structures with PBEsol, and then, with r²SCAN+rVV10, the best at each charge that the defect held. A relaxation stops, often at its first step in the second functional, once it is predicted to gain under 4 meV more in the first or 8 meV in the second, and that gain is counted. One that runs out of steps may have up to 50 meV left. The size correction (after Kumagai and Oba) uses a static permittivity of 58. Across a direct gap of only 0.32 eV that permittivity may be too large, and so the correction too small. It may also be unconverged.", "VASP then ran HSE06 on three of the defect's structures and on the perfect cell, with the atoms held. Those are the states that were stable in r²SCAN or might become so, and the hybrid hasn't tested any other charge. The valence-band top is the perfect cell's highest level, moved by r²SCAN's step from its k-point to the true top, and the gap of 0.1 eV is HSE06's by our DFT code.", "As the Fermi level rises through the gap, the defect's charge seems to go from +2 to +1, then 0. (+2/+1) isn't settled: at a charge of +1, a further electron may well be held like the one before it, but this method can't show by how much. (+1/0) isn't settled: at a charge of +1, a further electron may well be held like the one before it, but this method can't show by how much. It isn't known whether the defect can turn negative.", "Counting from the valence-band top, the study from r²SCAN+rVV10's energies, in the same gap, has (+2/+1) not settled; (+1/0) not settled. Not all of that study's levels are settled.", "At a charge of +2, with one unpaired electron and 43% of the atoms' spin on one P, one P atom nearby moves 2.5 Å, and then has 2 P at 2.18 Å.", "At a charge of −1 or above, the vacancy's holes can bond the anions around it in many ways. So further starting structures brought those anions together, or moved one towards the empty site. The most promising new structures, if any, were also relaxed in r²SCAN+rVV10, and count where it finds them clearly lower. A still lower one isn't ruled out. Much of the conduction-band bottom lies on La, whose 4f levels r²SCAN+rVV10 misplaces, so the defect's levels are less sure than usual.", "These further numbers aren't settled. By HSE06's own states, at +3, +2 and +1, (+2/+1) lies 0.14 eV inside the conduction band.", "In r²SCAN+rVV10 the crystal's bands meet or nearly do, so its step to the valence-band top is rough.", "The remaining notes are on the crystal's structure and ground state.", "The ground state's bands, in r²SCAN+rVV10, touch or overlap only slightly, and that functional can close a real gap."]}, "run_times": {"this_property": ["Our DFT code, r²SCAN single point, 2 runs (2 atoms): 4 s (6×6×6 k-mesh) and 7 s (16×16×16 k-mesh) on 4 vCPUs (AMD EPYC).", "Our DFT code, r²SCAN single point with band energies, 4 runs (2 atoms): from 4 s (9×9×9 k-mesh, bands at 3 k-points) to 6 s (9×9×9 k-mesh, bands at 132 k-points) on 4 vCPUs (AMD EPYC), summing to 20 s.", "Our DFT code, HSE06 single point with band energies, 4 runs (2 atoms, 7×7×7 k-mesh): from 13 s (bands at 2 k-points) to 34 s (bands at 6 k-points) on 16 vCPUs (AMD EPYC), summing to 84 s.", "Our DFT code, r²SCAN DFPT Γ-point phonons, permittivity and Born charges with their ground state (2 atoms, 9×9×9 k-mesh, 14×14×14 k-mesh for the density and further k-points of its own for the field's response): 19 s on 4 vCPUs (AMD EPYC).", "pydefect, finite-size charge corrections, 45 runs: 2 to 4 s each on 4 vCPUs, summing to 1.9 min.", "Its runs, timed or not, include those on the perfect crystal, and the semilocal search for the defect's structures."]}}